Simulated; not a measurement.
{"formula": "MnCo", "space_group": "Imma", "property": "magnetic ordering temperature, exchange couplings and magnons", "method": {"name": "r²SCAN linear response, with a classical Monte Carlo", "program": "The DFT code and UppASD 6.0.2"}, "notes": ["These values belong to the calculated collinear order, which may well not be the real one, and another order would have others.", "The spins are turned slightly, with all the electrons free to relax, and the energy is mapped on E = −Σ J e·e over pairs of unit vectors, so a positive J favours parallel spins.", "The model leaves out anisotropy, which can hold a collinear order against a small gain.", "The Curie–Weiss temperature is much rougher than an ordering temperature, and can have the wrong sign where couplings compete.", "A coupling's neighbours are the number of such pairs that an atom of its first site has, on average.", "The remaining notes are on the crystal's structure and ground state.", "r²SCAN puts the magnetic metals Cr, Fe and Co too low in energy beside many of their compounds, so one that has been made can seem unstable, most of all where that element is among its competing phases.", "r²SCAN can give a metal moments that are too large, or that the real one lacks, and can choose the wrong order.", "r²SCAN's large moments on Mn made several metals' volumes over 5% too large in our tests."], "caution": "Some of these results are doubtful; see the notes after them.", "structure": {"cell": {"a": 2.883, "b": 4.098, "c": 8.394}, "sites": [["Mn", "4e", 0, 0.25, 0.1117], ["Co", "4e", 0, 0.25, 0.6374]], "relaxed_in": "r²SCAN", "starting_structure": "a calculated one from the Alexandria database"}, "values": {"curie_temperature_K": null, "mean_field_temperature_K": null, "curie_weiss_temperature_K": 605, "model_keeps_the_order": false, "magnon_bandwidth_meV": null, "mean_spins_with_what_they_induce_μB": {"Mn": 3.59, "Co": 1.69}, "chief_couplings": [{"pair": "Co–Co", "distance_Å": 2.38, "neighbours": 2, "J_meV": 99.3}, {"pair": "Mn–Co", "distance_Å": 2.51, "neighbours": 4, "J_meV": 57.2}, {"pair": "Mn–Co", "distance_Å": 2.54, "neighbours": 2, "J_meV": 52.8}, {"pair": "Mn–Co", "distance_Å": 2.94, "neighbours": 2, "J_meV": 19.2}, {"pair": "Mn–Mn", "distance_Å": 2.73, "neighbours": 2, "J_meV": -47.3}, {"pair": "Mn–Mn", "distance_Å": 2.78, "neighbours": 2, "J_meV": 22.1}, {"pair": "Mn–Mn", "distance_Å": 2.88, "neighbours": 2, "J_meV": -10.7}, {"pair": "Mn–Mn", "distance_Å": 4.1, "neighbours": 2, "J_meV": -10.8}]}, "ground_state": {"method": "r²SCAN", "program": "dft", "energy_above_hull_meV_per_atom": 90, "magnetic_order": "ferromagnetic"}, "notes_on_the_results": {"notes": ["In this calculation it is a metal.", "All of one atom's couplings add up to: Mn +165, Co +571 meV. The model fades them out between 12 and 24 Å, and each sum is of the faded ones, though the chief couplings are given whole.", "Cooled in UppASD, the model ends in a spiral with a period of about 21 Å, 4.0 meV per spin below this order. That gain is 2.1% of the cooled state's energy. In that state the Mn–Co pairs at 2.51 Å that are parallel in this order have a mean cosine of +0.91, and the Mn–Mn pairs at 2.73 Å that are parallel in this order have a mean cosine of +0.19.", "In a classical Monte Carlo (UppASD) the cooled state orders at 1010 K, against 1630 K in mean field. Since that state isn't the collinear order that was calculated, neither of its temperatures is given as a value. Couplings from small turns may not hold so far from the calculated order, so they suggest only that turning some spins would lower it.", "The response is on a k-mesh of 2,000 points, with a smearing of 0.1 eV.", "A metal's distant couplings converge slowly. In our test on 142 metals of up to 16 atoms, by the force theorem, a k-mesh 1.5 times as fine, with the couplings faded out by 36 Å, changed the mean-field temperature by a median 1%. It changed those stiffnesses and magnon speeds that we would give as values by a median 3%, and one in ten by over 14%, and it reversed the order's stability against small turns in 9 of the metals.", "The remaining notes are on the crystal's structure and ground state.", "The crystal's relaxation began in space group C2/m with 4 atoms in the primitive cell, and ended within 0.03 Å of the higher symmetry of space group Imma.", "Another structure of this formula, one from the Materials Project in space group Pm-3m, lies 20 meV per atom below the crystal."]}, "run_times": {"this_property": ["r²SCAN single point (4 atoms, 320 k-points, spin-polarised, light settings): 8 s on 4 vCPUs (Intel Xeon).", "r²SCAN single point with exchange couplings (4 atoms, 2,000 k-points, spin-polarised): 13 min on 4 vCPUs (Intel Xeon).", "UppASD, classical Heisenberg Monte Carlo temperature scan with the model's ground state (4 spins and 9,350 couplings per cell, supercells of some thousands of spins): 35 min on 4 vCPUs (Intel Xeon).", "Together these used 3.2 vCPU-hours."]}}